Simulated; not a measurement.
{"formula": "RuPdZnSn", "space_group": "Pmmm", "property": "band gap", "method": {"name": "HSE06, without phonons or spin–orbit coupling", "program": "dft", "known_error": "In our tests HSE06 closed several narrow gaps, of up to 0.3 eV, and an optical one of 0.75 eV. A zero can also be false where the real crystal has a lower symmetry."}, "structure": {"cell": {"a": 3.199, "b": 4.333, "c": 4.434}, "sites": [["Ru", "1a", 0, 0, 0], ["Pd", "1g", 0, 0.5, 0.5], ["Zn", "1d", 0.5, 0, 0.5], ["Sn", "1f", 0.5, 0.5, 0]], "relaxed_in": "r²SCAN", "starting_structure": "a calculated one from the Alexandria database"}, "values": {"band_gap_eV": 0.0, "band_gap_with_spin_orbit_eV": null}, "ground_state": {"method": "r²SCAN", "program": "dft", "energy_above_hull_meV_per_atom": 86, "band_gap_eV": 0.0, "band_gap_with_spin_orbit_eV": 0.0, "magnetic_order": "none"}, "notes_on_the_results": {"notes": ["HSE06 with spin–orbit coupling wasn't run, since so plain a metal would have no gap with it either."]}, "run_times": {"this_property": ["HSE06 single point with band energies (4 atoms, 250 k-points, bands at 8 k-points): 9 s on 16 vCPUs (AMD EPYC)."]}}